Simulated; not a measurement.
{"formula": "Ba4Ti3O10", "space_group": "Fmm2", "property": "point defect", "of": {"defect": "Ba vacancy", "site": ["Ba", "8c", 0, 0.2016, 0.0016]}, "method": {"name": "r²SCAN supercell at one k-point, searched from several starting structures in PBEsol, corrected for its size, and set against HSE06's band edges", "program": "VASP 6.6.1, with our DFT code for the band edges and the permittivity, and pydefect 0.10.1 for the correction", "known_error": "This sort of defect wasn't checked systematically, but donors' levels deeper than 0.1 eV were 0.4 eV from measured ones on average, and anion vacancies' 0.6 eV; formation energies were 0.5 eV off for Schottky and Frenkel pairs, nearly all in halides, and a like calculation of neutral oxygen vacancies was 0.8 eV off."}, "notes": ["The remaining notes are on the crystal's structure and ground state.", "The gap in r²SCAN is typically 20 to 30% too narrow, by our tests."], "caution": "Some of these results are doubtful; see the notes after them.", "structure": {"cell": {"a": 5.701, "b": 29.168, "c": 5.722}, "sites": [["Ba", "8c", 0, 0.0677, 0], ["Ba", "8c", 0, 0.2016, 0.0016], ["Ti", "4a", 0, 0, 0.4855], ["Ti", "8c", 0, 0.1374, 0.4879], ["O", "8c", 0, 0.068, 0.5158], ["O", "8c", 0, 0.2036, 0.5152], ["O", "8d", 0.244, 0, 0.2691], ["O", "16e", 0.2446, 0.1369, 0.2669]], "relaxed_in": "r²SCAN", "starting_structure": "a calculated one from the Materials Project"}, "values": {"host_band_gap_eV": 3.84, "stable_charges": [2, 0, -2], "further_charges_may_be_stable": true, "transition_levels": [{"charges": "+2/0", "above_valence_band_eV": 0.64, "below_conduction_band_eV": 3.2}, {"charges": "0/-2", "above_valence_band_eV": 0.67, "below_conduction_band_eV": 3.18}], "formation_energy_with_fermi_level_at_valence_band_top_eV": {"+2": 2.4, "0": 3.69, "-2": 5.02}, "formation_energy_with_fermi_level_in_mid_gap_eV": 1.18, "growth_for_these_energies": {"favours_the_defect": "most", "chemical_potentials_from_elements_at_0_K_eV": {"Ba": -4.86}, "in_equilibrium_with": ["O₂ gas at 1000 K and 1 bar", "solid Ba₂TiO₄ from the Materials Project", "solid BaTiO₃ from the Materials Project"]}, "opposite_growth": {"chemical_potentials_from_elements_at_0_K_eV": {"Ba": -0.55}, "in_equilibrium_with": ["solid Ba₂TiO₄ from the Materials Project", "solid BaTiO₃ from the Materials Project", "solid Ti₂O from the Materials Project"], "adds_to_formation_energy_eV": 4.31}}, "ground_state": {"method": "r²SCAN", "program": "our DFT code", "energy_above_hull_meV_per_atom": 3, "magnetic_order": "none"}, "notes_on_the_results": {"notes": ["Charges from +2 to −2 were calculated, in a supercell of 85 atoms whose images lie 9.0 Å apart. There, at one mean-value k-point, away from Γ, VASP relaxed 41 defect structures with PBEsol, and then, with r²SCAN, the best at each charge that the defect held. A relaxation stops, often at its first step in the second functional, once it is predicted to gain under 4 meV more in the first or 8 meV in the second, and that gain is counted. One that runs out of steps may have up to 50 meV left. The size correction (after Kumagai and Oba) uses a static permittivity of 29 to 44 by axis. Of two sites it is on the one that is lowest at a charge of −2, by 1.20 eV in PBEsol. Its other charges were started only there, and on another site its levels may differ.", "Aligned by the mean electrostatic potential, HSE06's valence-band top lies 0.72 eV below r²SCAN's, and its conduction-band bottom 0.43 eV above r²SCAN's, whose gap is 2.69 eV with the supercell's settings. Unless it is said below, a deep level stays put while those edges move, so its depth changes by that edge's shift.", "The level (+2/0) is where those two charges cross, but the charge +1 may be stable between them, since its electron might trap itself in so polar a crystal, and no distortion that would trap it was calculated. The charge of 0 may not be stable at all, since the state at a charge of +1 may lie lower. The level (0/−2) takes more than one electron at once, but there the charge −1 lies 0.03 eV higher with its hole self-trapped (and its self-interaction taken out), so near that a negative U isn't shown.", "At a charge of −2, its 9 nearest O (at first 2.73 to 2.94 Å away) move about 0.1 Å outwards. At a charge of 0, one O atom nearby moves 1.4 Å, and then has 1 O at 1.50 Å. At a charge of +2, one O atom nearby moves 1.7 Å towards the site, and then has 2 O at 1.48 to 1.51 Å.", "These energies put the crystal 3 meV per atom above its competing phases of other formulas, which is within the functional's error, so it is taken as level with them, which narrows the chemical potentials' range or fixes them.", "The following capture's numbers are only for information, and aren't settled, since one of its two states is never stable. At a charge of −1 the defect can capture an electron from the conduction-band bottom, which frees 3.21 eV. The atoms then move, by 2.3 amu^½ Å in mass-weighted distance, and give 1.17 eV to phonons, so the emission peaks at 2.04 eV. Of that relaxation, 0.30 eV is the correction for the cell's size, mostly for the ions' polarisation beyond it. The motion and its forces are only those within the cell. By the forces that set off that motion, the phonons' mean energy is 52 meV, and so the Huang–Rhys factor is 22. That makes the band 0.58 eV wide at half its height in the cold, and 0.66 eV at 300 K. The two states' parabolas cross 0.89 eV up, which is the classical barrier to capture without light. Any error in HSE06's gap passes into these energies. This capture is at the level (−1/−2), 0.63 eV above the valence-band top and 3.21 eV below the conduction-band bottom. That isn't among the levels above, since the state at a charge of −1 misses being stable by 0.03 eV where it comes nearest. In that state the hole traps itself. It is shared by two O, which close from 2.73 to 2.47 Å and hold 47% and 38% of its orbital.", "At a charge of +1 at least one starting structure didn't settle, or rearranged the whole cell, and is left out. At a charge of 0 or above, the vacancy's holes can bond the anions around it in many ways. So further starting structures brought those anions together, or moved one towards the empty site. The most promising new structures, if any, were also relaxed in r²SCAN, and count where it finds them clearly lower. A still lower one isn't ruled out.", "These further numbers aren't settled. With a calculated band mass of 1.4 free-electron masses, a hydrogen-like model would bind the electron at a charge of +1 by roughly 0.06 eV.", "With the Fermi level at the valence-band top, the formation energy is 4.38 eV at a charge of −1. By these runs that charge is never stable.", "O₂ is taken as no richer than at 1000 K and 1 bar, and all else is at 0 K. With the Fermi level less than 1.33 eV below the conduction-band bottom its energy is below zero, so it would form until it had pushed the Fermi level back.", "The level (+2/0) lies inside r²SCAN's own valence band, and would leave the gap if it moved with that edge to HSE06's. Only the nearest neighbours are listed, so longer bonds may be left out. In such a compound of Ti, HSE06's gap may be too wide as well as too narrow, and the levels' depths err with it. The edges' error also passes into the formation energies of charged states, and of those with a shallow or localised carrier."]}, "run_times": {"this_property": ["Our DFT code, r²SCAN single point (17 atoms, 40 k-points): 17 s on 4 vCPUs (AMD EPYC).", "Our DFT code, HSE06 single point with band energies (17 atoms, 49 k-points, bands at 4 k-points): 2.2 min on 16 vCPUs (AMD EPYC).", "Our DFT code, r²SCAN single point with band energies (17 atoms, 81 k-points, bands at 4 k-points): 24 s on 4 vCPUs (AMD EPYC).", "Our DFT code, r²SCAN DFPT Γ-point phonons, permittivity and Born charges with their ground state (17 atoms, 60 k-points, further k-points of its own for the field's response): 45 s on 16 vCPUs (AMD EPYC).", "pydefect, finite-size charge corrections, 35 runs: 2 to 12 s each on 4 vCPUs (AMD EPYC), summing to 2.4 min.", "Its runs, timed or not, include those on the perfect crystal, and any on an element, but not those behind its hull of competing phases."]}}